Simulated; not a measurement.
{"material": "amorphous SiO₂/largely crystalline HfO₂ with an oxide layer of 50% Ca and 50% Po", "family": "dipole layers between amorphous silica and largely crystalline hafnia", "design": {"dopant": "Ca", "codopant": "Po", "share": 50}, "added_cations_1e14_per_cm2": {"Ca": 3.63, "Po": 3.63}, "method": "Learned potentials made this structure. NEP89 quenched the two films, and PET-MAD relaxed them, and then, with every mass set to 25 u, melted the middle of the stack at 5000 K, held it at 3200 K for 4.5 ps, cooled it to 1400 K in 9 ps and then to 100 K, and relaxed it. r²SCAN at 500 eV (PAW, Γ point, dipole correction) then relaxed it for up to 12 steps, towards 0.12 eV/Å. Atoms tagged 0 stayed where the potentials put them, and those tagged 2 moved as one body. The undoped stacks' and crystalline oxides' values were calculated beforehand in the DFT code, with the same PAW files. A threshold shift is the vacuum step of a blank, which is the same stack with a layer of HfO₂, less this stack's.", "check_against_measurements": "This method missed its check: for six elements, differences between mean shifts were 0.32 V off, where 0.25 was allowed and predicting no change gives 0.44. That supports a large change's direction, and not its size. The other quantities are unchecked. No measured shift was compared for Ca. No measured shift was compared for Po.", "limits": "There is no silicon channel, gate metal or fixed charge, and the layer was put at the interface by hand. The potentials have no explicit long-range electrostatics. PET-MAD's energies favour large dipoles more than r²SCAN's do, so it probably exaggerates differences between layers. The slab's free faces can set its gap. The melt's height is fixed by an assumed volume for each oxide, which the added thickness mostly repeats.", "note": "This is one small glass. Its step scatters from glass to glass by 0.6 to 1.2 V, depending on the layer, so only the mean of many is a prediction. A state's shares are as the DFT code divides it among the atoms, and another division would give other shares.", "zero_of_the_shifts": "The blank only adds HfO₂ to HfO₂, which should shift nothing, yet its vacuum step lies 0.26 ± 0.05 V from that of the stack with no layer, for an unknown cause. So the zero of these shifts is unsure by about that much, and those from the blank were mostly more negative than the measured ones.", "threshold_shift_of_all_cells_V": {"mean": -0.968, "standard_error": 0.074, "cells": 127, "mean_from_the_stack_with_no_layer": -0.707}, "r2SCAN": {"vacuum_step_hafnia_less_silica_eV": -0.868, "slab_gap_eV": 2.923, "highest_filled_state_shares": {"O": 0.94, "Si": 0.04, "Hf": 0.0, "Po": 0.0, "Ca": 0.01}, "lowest_empty_state_shares": {"O": 0.45, "Si": 0.05, "Hf": 0.0, "Po": 0.5, "Ca": 0.0}, "threshold_shift_V": 0.072, "largest_force_left_eV_per_angstrom": 0.034, "dopants": {"Ca": {"effective_coordination_number": 5.29, "oxygen_bond_angstrom": 2.302, "share_of_its_oxygens_on_Si": 0.4, "share_of_its_oxygens_on_Hf": 0.55}, "Po": {"effective_coordination_number": 3.82, "oxygen_bond_angstrom": 2.077, "share_of_its_oxygens_on_Si": 0.43, "share_of_its_oxygens_on_Hf": 0.43}}, "Si_O_Si_bridges": 42, "oxygens_on_one_Si": 12, "O_O_bonds": 0}, "structure_from_the_learned_potentials": {"cell_angstrom": [10.5, 10.5, 29.0], "elements": "O Si O O Si O O O Si O O O Si Si O O Si O O Si Si Si O O O O O O O Si Si O O Si O Si Si O Si O O O O O O O Si O O Si O Si O Si O Si O O O Si O O O Si O O Si Si O O O O O O Hf O O Hf O Hf O Hf O O Hf O O O O O O Hf O O Hf Hf O O Hf O Hf O O O O O O Hf Hf Hf O Hf O Hf Hf O Hf O O O O Hf O O O Hf Hf O O Hf O O O Hf O O Hf O O O Hf O O O Po O Po Po Ca O Ca O O Ca O O Ca O O Po O O O O", "tags": "11101001111001111000000001101101110011010000100011111010011010010000101122212222121121212211212111112211211111222112112211221221122212111222122111111111111111111111", "positions_angstrom": [[0.03, 9.235, 12.94], [9.081, 9.304, 12.368], [5.897, 6.08, 9.156], [5.727, 4.44, 7.324], [5.132, 3.987, 16.325], [9.86, 3.636, 5.924], [4.069, 10.345, 7.663], [7.502, 7.514, 10.289], [0.899, 1.837, 11.798], [7.03, 3.962, 9.752], [6.486, 5.908, 12.298], [3.89, 1.062, 5.321], [5.192, 7.603, 6.109], [5.715, 2.166, 10.981], [0.783, 5.104, 10.077], [3.198, 5.834, 9.22], [1.602, 6.317, 9.332], [2.062, 2.992, 5.673], [9.553, 6.292, 6.082], [6.739, 4.906, 8.482], [4.602, 10.347, 6.118], [10.162, 10.208, 6.55], [0.714, 2.523, 7.861], [4.682, 3.587, 5.236], [3.867, 2.398, 7.579], [8.32, 7.841, 12.718], [2.275, 1.143, 12.301], [0.279, 1.008, 5.753], [8.924, 2.265, 9.256], [8.423, 8.58, 9.432], [3.622, 2.554, 5.96], [1.495, 7.642, 10.175], [4.939, 0.977, 11.876], [7.062, 7.399, 11.842], [6.201, 0.14, 6.285], [4.479, 6.776, 8.952], [4.361, 8.169, 11.557], [0.66, 1.452, 10.251], [4.22, 1.172, 8.605], [3.246, 0.779, 9.862], [7.399, 4.626, 5.348], [4.439, 8.884, 5.411], [8.222, 4.952, 7.795], [5.248, 6.187, 5.314], [5.543, 1.68, 9.43], [1.017, 6.368, 7.79], [5.783, 4.693, 5.732], [9.318, 7.638, 8.418], [0.403, 5.711, 12.725], [0.255, 4.656, 11.531], [3.394, 9.413, 11.924], [3.423, 0.466, 11.429], [10.097, 1.435, 12.608], [8.778, 4.847, 6.249], [5.841, 8.476, 12.15], [7.301, 9.563, 6.788], [8.658, 9.953, 6.009], [1.212, 3.41, 12.007], [3.718, 6.896, 12.348], [10.303, 7.266, 7.174], [4.937, 3.505, 11.477], [10.142, 0.188, 8.104], [4.367, 7.405, 7.479], [8.233, 3.124, 10.427], [7.586, 9.566, 8.391], [0.325, 8.695, 6.52], [10.347, 1.604, 8.872], [0.586, 2.57, 6.245], [9.242, 4.03, 11.288], [6.732, 8.081, 6.386], [9.02, 9.461, 10.687], [4.49, 8.025, 9.983], [8.822, 9.453, 21.749], [5.323, 6.73, 21.948], [1.824, 8.205, 23.334], [7.09, 8.384, 20.06], [3.565, 1.809, 23.758], [0.07, 0.368, 22.228], [5.316, 4.201, 21.752], [0.07, 5.617, 22.235], [6.563, 9.475, 17.592], [5.325, 8.204, 23.339], [5.131, 7.624, 18.624], [0.182, 2.798, 19.298], [7.071, 0.366, 22.235], [1.925, 5.172, 18.081], [7.069, 1.806, 23.763], [8.07, 10.329, 13.2], [0.073, 9.5, 23.701], [1.821, 6.73, 21.946], [7.19, 7.015, 16.649], [8.895, 3.968, 19.497], [1.82, 1.481, 21.942], [7.262, 0.674, 15.725], [8.817, 2.953, 23.339], [1.989, 9.758, 19.481], [3.661, 0.046, 20.235], [1.961, 7.849, 18.977], [7.217, 1.649, 17.641], [6.82, 5.447, 20.098], [1.817, 2.952, 23.335], [7.076, 9.5, 23.711], [3.963, 2.891, 16.212], [5.292, 4.948, 14.977], [3.573, 7.06, 23.758], [3.498, 7.195, 16.426], [3.778, 9.655, 18.062], [5.222, 3.915, 19.649], [10.498, 1.744, 17.398], [3.384, 6.517, 18.315], [0.07, 1.805, 23.759], [3.571, 5.617, 22.233], [8.822, 6.731, 21.947], [3.62, 1.162, 17.228], [1.797, 3.976, 19.646], [8.82, 1.483, 21.946], [4.734, 8.689, 16.543], [0.063, 5.266, 20.137], [3.575, 9.502, 23.71], [0.074, 7.058, 23.762], [6.147, 8.697, 15.024], [8.708, 9.674, 19.622], [5.328, 9.451, 21.753], [5.321, 1.479, 21.949], [7.019, 2.99, 19.347], [8.824, 8.204, 23.336], [7.07, 5.616, 22.236], [3.489, 2.893, 19.312], [1.716, 0.69, 17.954], [3.57, 0.367, 22.232], [7.061, 4.248, 23.713], [1.827, 9.452, 21.748], [9.554, 3.761, 14.511], [5.317, 2.954, 23.338], [7.064, 0.356, 20.076], [8.886, 0.483, 18.053], [5.453, 9.683, 19.513], [8.812, 4.203, 21.755], [7.075, 7.056, 23.764], [1.818, 4.201, 21.752], [7.176, 6.932, 18.722], [0.063, 4.248, 23.709], [3.566, 4.252, 23.71], [5.326, 1.194, 18.241], [8.798, 1.663, 14.186], [8.861, 2.993, 17.536], [0.856, 4.548, 14.96], [4.732, 5.056, 12.906], [5.782, 0.034, 13.931], [4.132, 10.467, 15.681], [0.119, 6.59, 18.175], [0.111, 10.31, 20.089], [10.368, 5.912, 16.0], [8.229, 4.936, 16.112], [8.628, 5.482, 18.291], [7.291, 2.169, 11.406], [1.372, 7.73, 12.323], [6.573, 3.258, 16.433], [10.048, 0.931, 15.544], [7.893, 8.947, 16.096], [4.97, 4.874, 17.738], [1.051, 3.096, 16.423], [3.655, 5.401, 20.108], [8.971, 8.168, 18.328]]}, "structure_after_r2SCAN": {"cell_angstrom": [10.5, 10.5, 29.0], "elements": "O Si O O Si O O O Si O O O Si Si O O Si O O Si Si Si O O O O O O O Si Si O O Si O Si Si O Si O O O O O O O Si O O Si O Si O Si O Si O O O Si O O O Si O O Si Si O O O O O O Hf O O Hf O Hf O Hf O O Hf O O O O O O Hf O O Hf Hf O O Hf O Hf O O O O O O Hf Hf Hf O Hf O Hf Hf O Hf O O O O Hf O O O Hf Hf O O Hf O O O Hf O O Hf O O O Hf O O O Po O Po Po Ca O Ca O O Ca O O Ca O O Po O O O O", "tags": "11101001111001111000000001101101110011010000100011111010011010010000101122212222121121212211212111112211211111222112112211221221122212111222122111111111111111111111", "positions_angstrom": [[0.068, 9.224, 12.903], [9.138, 9.269, 12.285], [5.89, 6.068, 9.169], [5.727, 4.44, 7.324], [5.267, 3.743, 16.029], [9.86, 3.636, 5.924], [4.069, 10.345, 7.663], [7.516, 7.508, 10.244], [0.903, 1.816, 11.74], [7.03, 3.941, 9.734], [6.499, 5.909, 12.234], [3.89, 1.062, 5.321], [5.192, 7.603, 6.109], [5.718, 2.194, 10.938], [0.796, 5.057, 10.023], [3.205, 5.825, 9.222], [1.608, 6.299, 9.327], [2.062, 2.992, 5.673], [9.553, 6.292, 6.082], [6.739, 4.906, 8.482], [4.602, 10.347, 6.118], [10.162, 10.208, 6.55], [0.714, 2.523, 7.861], [4.682, 3.587, 5.236], [3.867, 2.398, 7.579], [8.38, 7.8, 12.65], [2.266, 1.138, 12.299], [0.279, 1.008, 5.753], [8.933, 2.251, 9.285], [8.429, 8.577, 9.406], [3.622, 2.554, 5.96], [1.491, 7.605, 10.196], [4.937, 1.033, 11.855], [7.093, 7.385, 11.798], [6.201, 0.14, 6.285], [4.479, 6.776, 8.952], [4.384, 8.19, 11.522], [0.737, 1.441, 10.188], [4.22, 1.172, 8.605], [3.255, 0.794, 9.863], [7.399, 4.626, 5.348], [4.439, 8.884, 5.411], [8.222, 4.952, 7.795], [5.248, 6.187, 5.314], [5.564, 1.66, 9.401], [1.017, 6.368, 7.79], [5.783, 4.693, 5.732], [9.318, 7.638, 8.418], [0.468, 5.704, 12.668], [0.271, 4.649, 11.489], [3.443, 9.444, 11.913], [3.43, 0.493, 11.43], [10.041, 1.398, 12.422], [8.778, 4.847, 6.249], [5.886, 8.488, 12.059], [7.301, 9.563, 6.788], [8.658, 9.953, 6.009], [1.205, 3.388, 11.976], [3.749, 6.939, 12.329], [10.303, 7.266, 7.174], [4.937, 3.537, 11.397], [10.142, 0.188, 8.104], [4.367, 7.405, 7.479], [8.238, 3.132, 10.436], [7.586, 9.566, 8.391], [0.325, 8.695, 6.52], [10.347, 1.604, 8.872], [0.586, 2.57, 6.245], [9.238, 4.067, 11.267], [6.732, 8.081, 6.386], [9.077, 9.443, 10.627], [4.478, 8.047, 9.947], [8.921, 9.261, 21.401], [5.421, 6.538, 21.6], [1.922, 8.012, 22.986], [7.18, 8.184, 19.742], [3.663, 1.616, 23.409], [0.168, 0.176, 21.879], [5.414, 4.009, 21.403], [0.168, 5.425, 21.886], [6.658, 9.301, 17.303], [5.424, 8.012, 22.99], [5.213, 7.434, 18.279], [0.298, 2.598, 19.009], [7.169, 0.174, 21.887], [2.014, 4.978, 17.712], [7.167, 1.614, 23.415], [8.097, 10.281, 13.063], [0.171, 9.307, 23.353], [1.919, 6.538, 21.598], [7.252, 6.851, 16.327], [9.008, 3.779, 19.181], [1.918, 1.288, 21.594], [7.36, 0.504, 15.513], [8.915, 2.761, 22.99], [2.096, 9.54, 19.15], [3.752, -0.137, 19.888], [2.092, 7.641, 18.615], [7.312, 1.414, 17.453], [6.886, 5.265, 19.755], [1.916, 2.76, 22.987], [7.174, 9.308, 23.363], [4.08, 2.682, 15.831], [5.526, 4.704, 14.693], [3.671, 6.868, 23.409], [3.647, 6.96, 16.048], [3.884, 9.458, 17.727], [5.314, 3.708, 19.33], [10.601, 1.526, 17.138], [3.488, 6.291, 17.948], [0.168, 1.613, 23.411], [3.669, 5.425, 21.884], [8.92, 6.538, 21.599], [3.701, 0.966, 16.904], [1.905, 3.791, 19.306], [8.918, 1.291, 21.597], [4.858, 8.477, 16.231], [0.166, 5.077, 19.79], [3.673, 9.31, 23.361], [0.172, 6.866, 23.414], [6.264, 8.556, 14.724], [8.81, 9.452, 19.296], [5.426, 9.259, 21.404], [5.419, 1.287, 21.601], [7.117, 2.804, 19.077], [8.922, 8.012, 22.987], [7.168, 5.423, 21.888], [3.572, 2.697, 18.956], [1.814, 0.458, 17.628], [3.668, 0.174, 21.884], [7.159, 4.056, 23.364], [1.925, 9.259, 21.4], [9.682, 3.629, 14.315], [5.415, 2.762, 22.989], [7.17, 0.173, 19.686], [9.001, 0.232, 17.718], [5.533, 9.476, 19.193], [8.91, 4.011, 21.406], [7.173, 6.864, 23.415], [1.916, 4.009, 21.404], [7.258, 6.742, 18.396], [0.161, 4.056, 23.36], [3.664, 4.059, 23.361], [5.387, 1.016, 17.924], [8.821, 1.575, 14.056], [8.961, 2.763, 17.275], [0.96, 4.406, 14.811], [4.752, 5.062, 12.804], [5.849, -0.032, 13.757], [4.214, 10.258, 15.369], [0.214, 6.426, 17.905], [0.215, 10.101, 19.735], [10.444, 5.792, 15.758], [8.294, 4.781, 15.826], [8.714, 5.287, 17.979], [7.282, 2.193, 11.414], [1.436, 7.712, 12.355], [6.696, 3.014, 16.183], [10.13, 0.759, 15.272], [7.979, 8.794, 15.808], [5.07, 4.655, 17.412], [1.163, 2.897, 16.184], [3.741, 5.2, 19.751], [9.058, 7.962, 17.997]]}, "run_times": ["melt and quench of 2 cells with the learned potential PET-MAD, 64 runs (164 atoms): 1,978 to 8,835 s each on 4 vCPUs (AMD EPYC, Intel Xeon).", "r²SCAN relaxation, 127 runs (164 atoms): 495 to 2,556 s each on 16 vCPUs (AMD EPYC, Intel Xeon).", "HSE06 single point, 4 runs (164 atoms): 1,406 to 2,789 s each on 16 vCPUs (Intel Xeon)."]}